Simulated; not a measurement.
{"series": "AlN with 6 X on cation sites and 6 Y on cation sites, in a cell of 48 formula units, stress-free", "what_changes": "the element X", "about": "These values are gathered from the members' own records, and the series may have further members that aren't given here. A pair of members is compared in the methods that have both. The methods disagree on it if two put it in opposite orders, each by more than any stated margin, and it's otherwise too close to tell if one is within that margin. Signs are counted likewise. A percentage is null where the mean size is within the margin. Agreement between methods doesn't show that they're right.", "quantities": [{"quantity": "the rock salt phase's energy over the wurtzite phase's, in meV per formula unit"}, {"quantity": "the wurtzite phase's gap, in eV", "methods_and_checks": ["DFT, from structures that the learned potential PET-MAD proposed. Each semilocal functional has its own relaxations, and any other method is a single point on those of r²SCAN+rVV10. The gap counts a defect's level. The nearest checks against measurements follow. The HSE06 gap, against AlScN, AlBN, AlYN and ZnMgO films: 12% off on 13 values (mark 10%); the changes are 39% off; 7 of 8 go the right way. This missed our marks."], "agreement": {"margin": 0.03, "all methods": {"on_each_pair's_order": {"agree": 2, "disagree": 1}}, "r²SCAN against r²SCAN+rVV10": {"on_each_pair's_order": {"agree": 2, "disagree": 0, "too_close_to_tell": 1}, "mean_difference": -0.00667, "mean_absolute_difference_as_percent_of_the_mean_size": 0.6}, "PBEsol against r²SCAN+rVV10": {"on_each_pair's_order": {"agree": 2, "disagree": 0, "too_close_to_tell": 1}, "mean_difference": -0.527, "mean_absolute_difference_as_percent_of_the_mean_size": 16.0}, "LDA against r²SCAN+rVV10": {"on_each_pair's_order": {"agree": 2, "disagree": 0, "too_close_to_tell": 1}, "mean_difference": -0.43, "mean_absolute_difference_as_percent_of_the_mean_size": 13.1}, "HSE06 against r²SCAN+rVV10": {"on_each_pair's_order": {"agree": 2, "disagree": 0, "too_close_to_tell": 1}, "mean_difference": 0.77, "mean_absolute_difference_as_percent_of_the_mean_size": 23.5}}}, {"quantity": "the barrier to uniform reversal by the layered hexagonal structure, in meV per formula unit"}, {"quantity": "the barrier on the lowest free path found, in meV per formula unit"}, {"quantity": "the polarisation that reverses by the layered hexagonal structure, in μC/cm²", "methods_and_checks": ["DFT, from structures that the learned potential PET-MAD proposed. Each semilocal functional has its own relaxations, and any other method is a single point on those of r²SCAN+rVV10. The nearest checks against measurements follow, for r²SCAN+rVV10. The polarisation, against the remanent one of AlScN, AlBN, AlYN, AlGdN, GaScN and ZnMgO films: 7% off on 15 values (mark 10%); the changes are 37% off; 6 of 6 go the right way. This met our marks."], "agreement": {"margin": 0.3, "all methods": {"on_each_pair's_order": {"agree": 3, "disagree": 0}}, "r²SCAN against r²SCAN+rVV10": {"on_each_pair's_order": {"agree": 3, "disagree": 0}, "mean_difference": -0.233, "mean_absolute_difference_as_percent_of_the_mean_size": 0.2}, "PBEsol against r²SCAN+rVV10": {"on_each_pair's_order": {"agree": 3, "disagree": 0}, "mean_difference": -0.9, "mean_absolute_difference_as_percent_of_the_mean_size": 0.7}, "LDA against r²SCAN+rVV10": {"on_each_pair's_order": {"agree": 3, "disagree": 0}, "mean_difference": 0.833, "mean_absolute_difference_as_percent_of_the_mean_size": 0.7}}}]}